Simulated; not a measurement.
{"formula": "Li2TlI2Br", "space_group": "P-4m2", "property": "refractive index and optical absorption", "method": {"name": "r²SCAN with spin–orbit coupling, by independent particles, with the shift that would give HSE06's gap without the coupling, and without excitons, local fields or phonons", "program": "dft", "known_error": "In our tests it missed 15 measured gaps of compounds of Tl, Pb or Bi by 0.4 eV on average, mostly too low, and eight refractive indices were 4% too high."}, "notes": ["Each transition is smeared by 0.1 eV, which limits how well an onset is placed.", "In our tests on five halides of Tl or Pb, HSE06's gap with the coupling was 0.4 to 1.0 eV narrower than the measured one.", "The remaining notes are on the crystal's structure and ground state.", "Without spin–orbit coupling, the gap in r²SCAN+rVV10 of a halide of Tl or Pb is typically about 10% too narrow.", "With spin–orbit coupling a gap in r²SCAN+rVV10 is usually too narrow, so it needn't be nearer the real one than the gap without."], "values": {"refractive_index_at_long_wavelengths": 2.07, "electronic_permittivity": 4.28, "refractive_index_at_589_nm": 2.17, "refractive_index_at_589_nm_by_polarisation": {"across c": 2.18, "along c": 2.15}, "birefringence_at_long_wavelengths": 0.018, "birefringence_at_589_nm": 0.026, "abbe_number": 14, "onset_of_direct_absorption_at_1_per_μm_eV": 3.74, "onset_above_band_gap_eV": 0.73, "onset_of_direct_absorption_at_10_per_μm_eV": 3.95, "direct_absorption_at_589_nm_per_μm": 0, "efficiency_of_an_ideal_solar_cell_0.5_μm_thick_by_direct_absorption_percent": 0.3}, "structure": {"cell": {"a": 4.246, "c": 10.324}, "sites": [["Li", "2g", 0, 0.5, 0.3674], ["Tl", "1a", 0, 0, 0], ["I", "2f", 0.5, 0.5, 0.1984], ["Br", "1d", 0, 0, 0.5]], "relaxed_in": "r²SCAN+rVV10", "starting_structure": "a calculated one, made by putting other elements into a structure from the Materials Project or the Crystallography Open Database and relaxing it with the learned potential PET-OMat"}, "ground_state": {"method": "r²SCAN+rVV10", "program": "dft", "energy_above_hull_meV_per_atom": 24, "magnetic_order": "none"}, "notes_on_the_results": {"notes": ["Every transition is moved up by 0.41 eV, which without the coupling would make the least direct gap 4.19 eV, as in HSE06. The coupling narrows r²SCAN's least direct gap by 0.48 eV, to 3.30 eV, which the shift makes 3.71 eV. It narrows r²SCAN's band gap by 0.66 eV, and the same change turns the 3.67 eV in HSE06 into 3.01 eV.", "Some polarisation reaches 1 per μm at 3.71 eV, and at 3.86 eV all of them do, a spread of 0.15 eV. By axis, it is first reached at 3.71 eV across c and 3.86 eV along c.", "Up to 11 eV, the mean ε₂, smoothed by 0.1 eV, has peaks of 5.9 at 4.5 eV, 5.8 at 5.8 eV, 5.0 at 6.5 eV and 5.4 at 8.9 eV.", "Sunlight (AM1.5G) offers 1.8 mA/cm² above the band gap of 3.01 eV, of which a film 500 nm thick on a mirror, with no reflection at its front, absorbs 0.1 by direct transitions. With only the radiative loss of a perfect absorber with that gap, a film's efficiency would be 0.3%. With so indirect a gap a real film also absorbs with a phonon's help, as silicon does, and could be far more efficient.", "Without the coupling, by the same functional and shift, absorption would reach 1 per μm at 4.19 eV, which is 0.52 eV above its band gap of 3.67 eV; the spread between polarisations would be 0.14 eV; the index at 589 nm would be 2.12; the Abbe number would be 17.4; a film's efficiency would be 0.0%."]}, "run_times": {"this_property": ["r²SCAN single point, 2 runs (6 atoms): 11 s (64 k-points) and 13 s (196 k-points) on 4 vCPUs (Intel Xeon).", "r²SCAN single point with band energies, 2 runs (6 atoms, 64 k-points): 13 s (bands at 38 k-points) and 17 s (bands at 60 k-points) on 4 vCPUs (Intel Xeon).", "HSE06 single point with band energies (6 atoms, 36 k-points, bands at 6 k-points): 14 s on 16 vCPUs (Intel Xeon).", "r²SCAN+SOC single point with band energies (6 atoms, 64 k-points, with a search for the band edges over many further k-points): 15 s on 16 vCPUs (Intel Xeon).", "r²SCAN+SOC single point with independent-particle optics (6 atoms, 147 k-points, 18,375-point k-mesh for the optics, 126 bands): 11 min on 16 vCPUs (Intel Xeon).", "r²SCAN single point with independent-particle optics (6 atoms, 147 k-points, 18,375-point k-mesh for the optics, 63 bands): 2.0 min on 16 vCPUs (Intel Xeon).", "r²SCAN single point with independent-particle optics (6 atoms, 100 k-points, 50-point k-mesh for the optics, 63 bands, k·p interpolation between the k-points): 24 s on 4 vCPUs (Intel Xeon).", "Together these used 3.7 vCPU-hours."]}}